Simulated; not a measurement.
{"property": "migration barrier, by several methods", "host": "YF3", "host_structure": "orthorhombic", "defect": "interstitial B", "charge": 3, "unpaired_electrons": 0, "definition": "The highest point of the lowest path that was found on which the guest can travel without end in at least one direction, counted from the defect's lowest form (a form is a relaxed local minimum), at a fixed charge and spin. As for diffusion in equilibrium, the path needn't pass through that form, though a guest that starts there has to get out of it first. The guest may take a host atom's site while that atom stays beside it (within 3.3 Å for the lowest form, unless the path has a lower one, and about 4.6 Å on the way, or 0.3 Å more in the larger cell). It leaves out the energy to form the defect, and any trapping at others. That path is r²SCAN's, for travel along [0 1 0]. A rough first look in r²SCAN tried the charges +3, +1 and −1. This one was taken as the lowest of those over part of the gap. It needn't be the stable one at a given Fermi level.", "in_every_method": "The structures are r²SCAN's, in fixed supercells on the host's r²SCAN lattice, and the other methods' values are at those. A method shares the doubts of those that it builds on. There is no zero-point, thermal or spin–orbit term, and the two functionals have no added dispersion term. The values are for supercells with no spin polarisation, and a state with opposite moments on two parts of the defect can be lower. A charged cell has a uniform background, and no correction, which would nearly cancel in a barrier.", "check_against_measurements": "Only the two functionals were set against measurements of anything like this defect. The search can miss a lower form or path, which no later method would mend, and a measured barrier can include trapping or be along a harder direction.", "methods": [{"method": "r²SCAN", "program": "dft", "how": "Plane-wave PAW DFT, on the host's r²SCAN lattice, with the supercell fixed and all atoms free. Forms were relaxed from many starts and joined by climbing-image elastic bands, in r²SCAN at 420 eV, in 64 sites with one mean-value k-point. The search then went on from its low forms and hops in 256 sites with the Γ point. In all it took 128 relaxations and 92 bands in r²SCAN. r²SCAN's barrier is from single points on the deciding structures, at 520 eV with one mean-value k-point. Those runs were made earlier, and aren't among the times below.", "known_error": "It missed 10 loosely measured barriers of interstitials, most in nitrides, by 0.43 eV on average (at worst 1.15 too low).", "barrier_eV": 1.24}, {"method": "HSE06", "program": "dft", "how": "r²SCAN's value, plus the change from r²SCAN to HSE06 in self-consistent single points, in 64 sites at 520 eV with one mean-value k-point.", "known_error": "With its own structures it did about as well as r²SCAN on those.", "barrier_eV": 1.33}, {"method": "RPA+ on r²SCAN's orbitals", "program": "dft", "how": "r²SCAN's value, plus the change from r²SCAN to exact exchange with random-phase correlation and a local short-range correction, evaluated once on r²SCAN's orbitals. That is for the whole cell of 64 sites at 500 eV, without the cores' correlation, at the one k-point (½, ½, 0).", "known_error": "It wasn't checked on this sort of defect, and was no nearer than r²SCAN to other guests' measured barriers. Another k-point moved its change by up to 0.24 eV in a test with a small gap, and by 0.03 or less in four others.", "barrier_eV": 1.29, "each_run_with_its_scf": ["7.7 minutes on 32 vCPUs, with 14 GiB", "7.0 minutes on 32 vCPUs, with 14 GiB"]}, {"method": "RPA+ on HSE06's orbitals", "program": "dft", "how": "HSE06's value, plus the change from HSE06 to exact exchange with random-phase correlation and a local short-range correction, evaluated once on HSE06's orbitals. That is for the whole cell of 64 sites at 500 eV, without the cores' correlation, at the one k-point (½, ½, 0).", "known_error": "It wasn't checked on this sort of defect, and was no nearer than r²SCAN to other guests' measured barriers. Other k-points moved its change by up to 0.05 eV in five hops in Si and Ge.", "barrier_eV": 1.31, "each_run_with_its_scf": ["9.8 minutes on 32 vCPUs, with 19 GiB", "8.8 minutes on 32 vCPUs, with 20 GiB"]}, {"method": "CCSD(T) embedded in RPA+", "program": "dft", "how": "The value in RPA+ on HSE06's orbitals, plus the change when coupled cluster with singles, doubles and perturbative triples replaces it for 64 electrons on and around 1 B, 6 F and 2 Y, in the same cell and at the same k-point. It keeps about 8 to 11 virtual natural orbitals for each occupied one, with an MP2 correction for more. The rest of the crystal stays in RPA+.", "known_error": "It wasn't checked on this sort of defect, and was no nearer than r²SCAN to other guests' measured barriers. A larger region or more virtual orbitals moved it by up to 0.03 eV in five simple closed-shell hops.", "barrier_eV": 1.31, "each_run_with_its_scf_and_rpa": ["31.0 minutes on 32 vCPUs, with 36 GiB", "32.1 minutes on 32 vCPUs, with 37 GiB"]}], "warnings_in_those_runs": {"correlation_precision": "With these settings, the correlated method runs partly below double precision."}, "structures": {"about": "r²SCAN's places in the smaller cell, in Å, of the atoms near the change, at the minimum and then at the saddle, where like atoms are paired by nearness. The saddle needn't lie beside the minimum, so the arrows needn't show a single hop, and an atom's periodic image may be nearer to the guest than the place that is shown. A star marks CCSD(T)'s region.", "unit_cell_ang": [[6.374, 0.0, 0.0], [0.0, 6.862, 0.0], [0.0, 0.0, 4.377]], "supercell_ang": [[6.374, 6.862, 0.0], [-6.374, 6.862, 0.0], [-6.374, 0.0, 8.754]], "atoms": ["B* 0.00 0.00 0.00 → 0.26 0.37 0.22", "F* 1.15 2.51 1.11 → 1.08 2.16 0.97", "F* 1.16 -0.75 0.11 → 1.20 -0.56 0.24", "F* -0.48 0.39 1.24 → -0.58 0.46 1.26", "F* 0.23 1.13 -0.78 → 0.12 1.13 -0.87", "F* -0.99 -0.75 -0.66 → -1.18 -0.83 -0.73", "Y* -1.05 2.76 0.48 → -1.17 2.84 0.40", "Y* 2.16 2.50 3.18 → 2.15 2.49 3.19", "F* 0.37 3.76 -0.96 → 0.38 3.77 -0.92", "F 2.26 0.29 2.34 → 2.26 0.29 2.40", "Y 2.29 2.54 -1.28 → 2.33 2.56 -1.34", "F -0.74 -2.16 1.37 → -0.74 -2.16 1.39", "F 3.42 1.23 0.18 → 3.45 1.23 0.17", "F 2.35 4.60 2.36 → 2.35 4.57 2.30", "Y 0.70 -1.36 -2.30 → 0.56 -1.23 -2.15", "F 0.29 1.21 3.48 → 0.26 1.18 3.46", "F 0.22 3.83 3.45 → 0.24 3.76 3.35", "F -2.68 1.13 0.26 → -2.75 1.23 0.24", "F 3.59 3.85 0.14 → 3.54 3.79 0.17", "F 2.28 0.24 -2.01 → 2.25 0.29 -1.98", "F -0.80 4.77 1.19 → -0.80 4.79 1.19", "Y -2.75 -1.01 1.14 → -2.73 -1.00 1.01", "Y 0.46 -1.04 2.98 → 0.41 -1.06 3.04", "F -0.80 0.20 -3.07 → -0.85 0.28 -3.10", "F 0.39 -3.09 -0.93 → 0.35 -3.06 -0.92"]}, "run_times": ["r²SCAN single point, in the DFT code, 2 runs (65 atoms): 8 s each on 16 vCPUs (AMD EPYC).", "HSE06 single point, in the DFT code, 2 runs (65 atoms): 28 to 29 s each on 16 vCPUs (AMD EPYC).", "RPA+ single point on r²SCAN's orbitals, in the DFT code, 2 runs (65 atoms): 420 to 462 s each on 32 vCPUs (AMD EPYC).", "RPA+ single point on HSE06's orbitals, in the DFT code, 2 runs (65 atoms): 531 to 592 s each on 32 vCPUs (AMD EPYC).", "CCSD(T) within RPA+ single point on HSE06's orbitals, in the DFT code, 2 runs (65 atoms): 1,863 to 1,927 s each on 32 vCPUs (AMD EPYC)."]}